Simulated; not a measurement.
{"film": "amorphous In–Ga–Zn oxide (In:Ga:Zn = 4:1:1)", "defect": "one added H", "series": "Added H atoms in amorphous In–Ga–Zn oxide (In:Ga:Zn = 4:1:1), from site to site", "method": "Plane-wave PAW DFT in our DFT code, at the one k-point (¼, ¼, ¼) and at the film's own fixed lattice. r²SCAN found the structures, with the middle of a smooth cutoff at 330 eV in the searches and then at 540 eV. HSE06, DD-PBE0 and HISS are single points at those structures, at 510 eV. DD-PBE0 has 1/ε∞ = 0.257 of exact exchange, by the film's calculated ε∞, and HISS is a double range-separated hybrid. An even number of electrons was relaxed without spin, and then tested for a lower magnetic state in r²SCAN, but in the hybrids only at saddles with a narrow gap. \"HSE06, relaxed\" is no single point, but has each structure converged again in HSE06. At each charge DFT relaxed starting structures about the site, and for a full shell that stayed there a learned potential proposed more. The lowest form at the site was taken, which needn't be the lowest in the cell. Where hops were searched, it then settled, step by step, into any lower minimum that it reaches with its electrons kept, either over less than 0.2 eV or, if that minimum is no hop away, by a way no higher than its lowest hop. Values are for the settled form unless they say otherwise. H was searched throughout one sphere, of radius 3.5 Å about an O, so its forms lie at different places. At +1 it's a hydroxyl. At −1 it was searched as H⁻ on metal, and separately as a hydroxyl beside two electrons that metals trap within 4.2 Å of the H, and a level takes the lower of those in each method unless it says otherwise. That second search mostly began by drawing two metals together as the O between them made way. It had no learned potential, hops or settling, so how fast its form arises is unknown, and charge 0 wasn't started from it. A formation energy has the Fermi level at the conduction edge, counts O from ½O₂ and H from ½H₂ at rest, and has Kumagai and Oba's correction for a charge's images. A level (q/q′) is the Fermi level at which those charges tie. Levels are counted from the same method's conduction edge in the perfect cell, with its atoms at rest, so a negative one is in the gap and a positive one in the band. That edge is at Γ, from a 2×2×2 mesh. Electrons that spread over more than a quarter of the atoms are the band's, and give no value. Atoms' shares and charges, lengths and harmonic wavenumbers are r²SCAN's. A free energy adds the ideal gas and three modes for each atom that comes or goes, and no other change in the film's vibrations or edges. To see whether the glass itself had relaxed, each full shell's form was undone, with any missing O put back in the best of up to 25 holes. A form one hop away wasn't, and may include such a gain. It's the end of one of the lowest few hops, and others may end lower. In, Ga and Zn count as bonded to O within 2.65, 2.35 and 2.5 Å, and to H within 2.45, 2.2 and 2.25. A bond to O is broken or made if it passes that by 0.15 Å on both sides. Coordinates are in Å from the O, the vacant site, the H or the middle of two H.", "film's_making": "The film is modelled by 7 cubic, periodic and stoichiometric cells of 174 atoms, with no surface and no hydrogen of their own. A learned potential cooled each from a melt, at 10 K/ps from 1,900 to 700 K, at no pressure. 1 more of this film's cells was dropped for beginning to crystallise. r²SCAN relaxed the cells to zero pressure, though a cube keeps a shear stress of about 1 GPa, and aged them: it put a vacancy (neutral, and +2) or a proton at each O, or a hydride beside each metal atom, relaxed, undid that and relaxed again, and kept any form that was over 0.04 eV lower with no O–O or metal–metal bond. A wider search can still find lower ones. A sputtered or ALD film isn't made so, and its structure may differ.", "known_errors": "At 34 sites r²SCAN's search was repeated with twice the effort and another seed. Of their 60 forms, 49 kept their energy within 0.05 eV. Seven came out lower, by up to 0.4 eV (about 30% of r²SCAN's gap), and four higher, by up to 0.75. Forms in five compositions were relaxed again in cells eight times as large, in r²SCAN at the lower cutoff and with no new search. Some bare vacancies then gave their electrons to the band, and fell by 0.4 to 1.5 eV (30% of r²SCAN's gap or more), so the small cell can hold forms that a film wouldn't. They were all three neutral ones whose filled level lay within 0.3 eV of the conduction edge, three of 13 from there to 0.7, and seven of nine at +1 within 0.6, but none of 13 deeper forms. With electrons kept at the defect, 39 levels moved by 0.05 eV (root mean square; 4% of that gap), and 81 formation energies by 0.06, but 20 others, in which more than five atoms move over 0.5 Å, by 0.18 (15%). At the same structures, 16 r²SCAN levels differed in VASP by 0.04 eV, and 40 formation energies by 0.07 (root mean squares; 3 and 5% of the gap). From each method's conduction edge, 29 levels lay on average 0.57 eV higher in r²SCAN than in the RPA with G₀W₀'s edge, and 0.40 higher in HSE06 (19 and 14% of G₀W₀'s gap). DD-PBE0's and HISS's differed from the RPA's by 2 and 5% of it (root mean squares), though their gaps are 17% wider. Those tests were made before the hydroxyl was searched at −1. With about twice the starts its energy stayed within 0.05 eV at 17 of 24 sites, fell at six, by up to 0.3 eV (about 25% of r²SCAN's gap), and rose at one, by 0.4. A site then also starts from the whole cell's other minima, which lowered about one in eight, by a median of 0.3 eV and up to 1.2. Others may be missed by as much. In cells eight times as large, 20 forms with two electrons trapped beside one H were relaxed again too. Five of the nine whose filled level lay over r²SCAN's conduction edge or within 0.3 eV of it gave them to the band, but none of 11 deeper ones. With their electrons kept, their levels moved by 0.05 eV (root mean square; 3% of r²SCAN's gap). With the hydroxyl, 13 r²SCAN levels differed in VASP by 0.02 eV (2% of the gap), and 11 lay on average 0.57 eV over the RPA's, HSE06's 0.36 over, DD-PBE0's 0.04 under and HISS's 0.06 over (19, 12, 1 and 2% of G₀W₀'s gap). The correction for images puts its whole charge at the H, which by a model of two point charges lowers its level by about 0.02 eV.", "lab_check": "We found no measured thermodynamic level or formation energy of this defect in an amorphous film, so those and their trends with composition are unchecked. r²SCAN and HSE06 make H a shallow donor in crystalline ZnO, In₂O₃ and β-Ga₂O₃, as H or muonium is observed to be, while DD-PBE0 and HISS put its (+1/−1) level 0.3 eV under β-Ga₂O₃'s conduction edge. In dense amorphous InGaZnO₄ each method makes the lowest H⁺ stabler than the lowest H⁻ up to the conduction edge, in all eight cells, and in HSE06 no neutral atom was stable at any of 58 sites, as measured carriers and muons imply. A hydroxyl beside two trapped electrons, which was searched after that check, is stabler than the cell's lowest H⁺ at the edge in one of them in DD-PBE0 and HISS, and in none in r²SCAN or HSE06. With no bar set, H⁻'s filled level there (at the 50 or so sites where it stood out from the valence band) was on average 27% shallower in HSE06 than a measured state that grows with H but may be OH's, and 3 to 6% deeper in HISS and DD-PBE0. Five of hydrogen's harmonic wavenumbers in crystalline ZnO and In₂O₃ were 5.3% from measured ones in r²SCAN (root mean square, with the stretches' anharmonicity taken out), which just misses our bar of 5%. HSE06's gap of amorphous InGaZnO₄ is 21% under measured ones, and DD-PBE0's and HISS's are 8 to 9% over.", "cell": {"atoms": "In48 Ga12 Zn12 O102", "side_Å": 13.05, "film's_density_g/cm³": 6.37}, "site": "cell 4, site 98, an O that was chosen at random, apart from its cell's others", "cell's_gap_eV": {"r²SCAN": 1.27, "HSE06": 2.29, "DD-PBE0": 3.04, "HISS": 3.21, "HSE06, relaxed": 2.35}, "calculated_static_permittivity_in_the_correction": 14.0, "charges": [{"charge": "+1", "starting_structures": "59, of which 9 went to another place or bonding", "hydrogen_is": "a hydroxyl", "hydrogen": [{"nearest_O_Å": 0.974, "next_O_Å": 2.45, "between_those_O_Å": 2.89, "nearest_O's_metals": "In at 2.20 Å (6 O), Zn at 2.23 Å (4 O), In at 2.33 Å (6 O)", "Bader_charge_e": 0.58}], "from_the_chosen_site_Å": 3.28, "film's_change": {"furthest_move": "O by 0.46 Å"}, "atoms_within_3.5_Å_xyz": "H 0.00 0.00 0.00; O -0.01 -0.70 0.68; O -1.93 1.45 0.42; O 0.34 1.06 -2.31; In -1.18 -2.29 -0.29; Zn 2.18 -1.03 0.96; In -1.38 0.24 2.30; O 0.90 2.65 0.29; In -0.63 2.49 -1.17; O -0.49 -2.02 -2.30; Ga -3.11 0.51 -0.74; O 0.48 0.85 3.13; O -3.01 -1.28 -0.57; In 1.79 2.06 2.03; O 3.15 0.63 1.26", "H's_wavenumbers_cm⁻¹": [3619, 841, 755], "formation_energy_eV": {"r²SCAN": -0.92, "HSE06": -0.79, "DD-PBE0": -0.47, "HISS": -0.46, "HSE06, relaxed": -0.76}, "of_which_the_images'_correction_in_r²SCAN_eV": 0.1, "to_add_for_a_free_energy_eV": {"for its H, against 0.05 bar of H₂": {"100 °C": 0.44, "250 °C": 0.56}}}, {"charge": "0", "searched_without": "any start from the hydroxyl beside trapped electrons, which with one electron may be a form too, and the lowest", "starting_structures": "2, of which 2 gave electrons to the conduction band", "no_form": "r²SCAN found none here, and the hybrids weren't tried."}, {"charge": "−1", "searched_as": "H⁻ on metal", "starting_structures": "45, of which 6 went to another place or bonding and 16 gave electrons to the conduction band", "hydrogen_is": "H on metal", "hydrogen": [{"nearest_O_Å": 2.4, "its_metals": "In at 1.86 Å (5 O), In at 2.16 Å (6 O), In at 2.45 Å (6 O)", "Bader_charge_e": -0.45}], "from_the_chosen_site_Å": 3.15, "film's_change": {"furthest_move": "O by 1.09 Å", "move_over_0.5_Å": "2 O and 1 In", "bonds_broken": "2 In–O", "bonds_made": "1 In–O and 1 Zn–O"}, "atoms_within_3.5_Å_xyz": "H 0.00 0.00 0.00; In -0.50 1.75 0.40; In -0.15 -0.41 -2.11; O 1.07 1.31 -1.70; O -1.62 -1.76 -0.48; In -1.65 -0.85 1.60; O 0.35 -1.81 1.73; In 1.57 -2.02 0.09; O -2.48 0.79 0.41; O 2.68 -0.20 0.67; O -0.80 0.86 2.65; O 1.35 2.51 1.22; O 1.53 -1.76 -2.05; Zn 2.87 0.77 -1.08; O -2.09 0.32 -2.44; Zn 2.39 1.04 2.13", "H's_wavenumbers_cm⁻¹": [1273, 937, 753], "highest_filled_Kohn–Sham_level_with_over_8%_on_H,_where_near_or_over_the_valence_edge_eV": {"r²SCAN": -0.89, "HSE06": -1.7, "DD-PBE0": -2.44, "HISS": -2.5, "HSE06, relaxed": -1.77}, "formation_energy_eV": {"r²SCAN": 1.9, "HSE06": 1.7, "DD-PBE0": 1.36, "HISS": 1.27, "HSE06, relaxed": 1.65}, "of_which_the_images'_correction_in_r²SCAN_eV": 0.07, "to_add_for_a_free_energy_eV": {"for its H, against 0.05 bar of H₂": {"100 °C": 0.3}}}, {"charge": "−1", "searched_as": "a hydroxyl beside two trapped electrons", "starting_structures": "95, of which 78 gave electrons to the conduction band and 12 went to another place or bonding", "hydrogen_is": "a hydroxyl", "hydrogen": [{"nearest_O_Å": 0.987, "next_O_Å": 1.69, "between_those_O_Å": 2.61, "nearest_O's_metals": "In at 2.12 Å (6 O), In at 2.27 Å (4 O), In at 2.48 Å (6 O)", "Bader_charge_e": 0.59}], "trapped_electrons": {"of_the_highest_filled_level": "In with 4 O has 24% (and gains 0.69 e), Zn with 3 O has 13% (and gains 0.28 e)", "closest_of_those_metals": "In–Zn at 2.80 Å, against 3.61 in the perfect film"}, "from_the_chosen_site_Å": 2.48, "film's_change": {"furthest_move": "In by 1.22 Å", "move_over_0.5_Å": "1 In and 2 O", "bonds_broken": "2 In–O and 1 Zn–O", "bonds_made": "1 In–O"}, "atoms_within_3.5_Å_xyz": "H 0.00 0.00 0.00; O -0.89 -0.17 -0.39; O 1.61 -0.40 0.33; In 0.39 -2.29 -0.29; Zn 1.33 0.85 1.84; O 0.18 2.26 0.91; In -1.80 1.65 0.22; Zn 1.98 0.44 -1.47; O -0.74 -2.12 1.45; In -0.53 0.02 -2.62; O -1.96 0.62 2.35; O 0.49 -2.05 -2.44; In -2.74 -1.14 1.27", "H's_wavenumbers_cm⁻¹": [3257, 1160, 894], "trapped_electrons'_Kohn–Sham_level_eV": {"r²SCAN": 0.28, "HSE06": -0.04, "DD-PBE0": -0.69, "HISS": -0.34, "HSE06, relaxed": -0.35}, "formation_energy_eV": {"r²SCAN": 1.99, "HSE06": 1.87, "DD-PBE0": 1.57, "HISS": 1.66, "HSE06, relaxed": 1.8}, "of_which_the_images'_correction_in_r²SCAN_eV": 0.08, "to_add_for_a_free_energy_eV": {"for its H, against 0.05 bar of H₂": {"100 °C": 0.45}}, "relaxed_at_+1,_in_r²SCAN_at_the_lower_cutoff": {"over_the_form_given_at_+1_eV": 0.07, "film's_furthest_atom_from_its_first_place_Å": 0.72}}], "level_(+1/−1)_from_the_conduction_edge_eV": {"r²SCAN": 1.41, "HSE06": 1.24, "DD-PBE0": 0.91, "HISS": 0.86, "HSE06, relaxed": 1.2}, "that_level_with_each_form_at_−1_eV": {"searched as H⁻ on metal": {"r²SCAN": 1.41, "HSE06": 1.24, "DD-PBE0": 0.91, "HISS": 0.86, "HSE06, relaxed": 1.2}, "searched as a hydroxyl beside two trapped electrons": {"r²SCAN": 1.45, "HSE06": 1.33, "DD-PBE0": 1.02, "HISS": 1.06, "HSE06, relaxed": 1.28}}, "stable_charge_at_the_conduction_edge,_before_any_hop": {"r²SCAN": "+1", "HSE06": "+1", "DD-PBE0": "+1", "HISS": "+1", "HSE06, relaxed": "+1"}, "those_methods_agree_on_it": true, "repeats": [{"method": "r²SCAN in VASP 6.6.1, with its usual PAW potentials (In_d, Ga_d, Zn, O and H), at 600 eV and at the same k-point and structures. Where a filled level lies within 0.5 eV of the conduction edge, the lower of a singlet and a triplet is taken. A charged cell's PBEsol start warns of BRMIX, as it begins from neutral atoms. The gases, the alignment, the gap and the edge are VASP's own, the last two from a run at Γ alone.", "cell's_gap_eV": 1.24, "formation_energy_by_charge,_with_the_first_form_at_−1_eV": {"+1": -0.87, "−1": 1.94}, "level_(+1/−1)_with_the_first_form_at_−1,_from_the_conduction_edge_eV": 1.41}], "notes": ["In the first form at −1, the film doesn't go back once the defect is undone, but in r²SCAN stays 0.51 eV over where it began.", "In the second form at −1, in r²SCAN and HSE06, the highest filled level lies over the conduction edge or within 0.3 eV of it, so in a larger cell the band may take its electrons."], "note_on_the_runs": "A run of rough relaxations has up to four, with the time of all and the steps of the longest.", "run_times": ["rough r²SCAN relaxations of a search, in our DFT code, 32 runs (174 to 175 atoms): 46 to 618 s each on 8 vCPUs (AMD EPYC).", "relaxations with a learned potential, and not DFT, 2 runs (175 atoms): 7 to 8 s each on one shared H100.", "r²SCAN relaxation and single point, in our DFT code, 4 runs (174 to 175 atoms): 253 to 341 s each on 8 vCPUs (AMD EPYC, Intel Xeon).", "single points in HSE06, DD-PBE0, HISS, with the search for lower states, in our DFT code, 3 runs (174 to 175 atoms): 38 to 60 s each on one H200.", "HSE06 relaxation and single point, in our DFT code, 3 runs (174 to 175 atoms): 21 to 22 s each on one H200.", "r²SCAN force constants by finite differences, in our DFT code, 3 runs (175 atoms): 332 to 533 s each on 8 vCPUs (AMD EPYC).", "the molecule H₂ in each method, in our DFT code (2 atoms): 136 s on one H200.", "rough r²SCAN relaxations of a search, in our DFT code, 26 runs (174 to 175 atoms): 115 to 2,660 s each on 4 vCPUs (AMD EPYC, Intel Xeon).", "single points in HSE06, DD-PBE0, HISS, with the search for lower states, in our DFT code (175 atoms): 60 s on one H100.", "HSE06 relaxation and single point, in our DFT code (175 atoms): 25 s on one H100.", "r²SCAN relaxation and single point, in our DFT code (174 atoms): 15 s on one H200.", "single points in r²SCAN, HSE06, DD-PBE0, HISS, with the search for lower states, in our DFT code (174 atoms): 136 s on one H200.", "single points in HSE06, with the search for lower states, in our DFT code (174 atoms): 38 s on one H200."]}